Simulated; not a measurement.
{"formula": "LiTlRuCl6", "space_group": "P312", "property": "electric field gradients and quadrupole couplings", "method": {"name": "r²SCAN+rVV10", "program": "dft", "known_error": "In our tests on 74 crystals, none a known magnet or with a U, 83 quadrupole couplings lay typically 10% from the measured ones, but small ones can be far off, and in four salts with nearly degenerate d orbitals Fe's Mössbauer splittings were mostly 1.6 to 3 times too large."}, "notes": ["The gradients are for atoms at rest. Vzz is the tensor's principal value of largest size. A coupling is the size of eQVzz/h, for the isotope's tabulated quadrupole moment Q (Stone, IAEA, INDC(NDS)-0833, 2021).", "Spin–orbit coupling is left out, which can move the gradients at and beside Tl. In our tests it moved some heavy elements' by next to nothing, and Bi's in Bi₂Se₃ by over half.", "We haven't compared a gradient at Tl with measurement, so the known error doesn't cover it.", "The gradients are those of the magnetic state, whose order, uneven filling of the orbitals or slight distortion can give a site a gradient or an asymmetry that the structure's symmetry forbids. Where it makes a site's atoms differ, the largest is given. An NQR line leaves out the hyperfine field of that order, which would split it.", "The remaining notes are on the crystal's structure and ground state.", "Without a U, the gap in r²SCAN+rVV10 of a compound with moments on an open d shell can be several times too narrow.", "The magnetic orders were compared without spin–orbit coupling, which is strong on Ru, and can change which is lowest.", "r²SCAN+rVV10 can choose the wrong magnetic order, or give one to a crystal that really has none."], "structure": {"cell": {"a": 6.333, "c": 6.661}, "sites": [["Li", "1a", 0, 0, 0], ["Tl", "1d", "1/3", "2/3", 0.5], ["Ru", "1e", "2/3", "1/3", 0], ["Cl", "6l", 0.3533, 0.0489, 0.7955]], "relaxed_in": "r²SCAN+rVV10", "starting_structure": "a calculated one from the Alexandria database"}, "values": {"sites": {"Li": {"Vzz_1e21_V_per_m2": 0.017, "asymmetry": 0.0, "isotope": "7Li", "quadrupole_coupling_size_MHz": 0.016, "highest_NQR_line_MHz": 0.008}, "Tl": {"Vzz_1e21_V_per_m2": -5.59, "asymmetry": 0.0}, "Ru": {"Vzz_1e21_V_per_m2": -20.2, "asymmetry": 0.0, "isotope": "101Ru", "quadrupole_coupling_size_MHz": 225, "highest_NQR_line_MHz": 67.5}, "Cl": {"Vzz_1e21_V_per_m2": 17.4, "asymmetry": 0.32, "Vzz_axis": "towards a neighbouring Ru", "isotope": "35Cl", "quadrupole_coupling_size_MHz": 34.5, "highest_NQR_line_MHz": 17.5}}}, "ground_state": {"method": "r²SCAN+rVV10", "program": "dft", "energy_above_hull_meV_per_atom": 58, "magnetic_order": "antiferromagnetic"}, "notes_on_the_results": {"notes": ["By Löwdin's projections, Cl's p orbital along the axis of Vzz holds 1.60 electrons, and the two across it 1.90 each on average. These counts move charge from anions to cations, so they compare only between sites with like neighbours, and to about 0.03 electron. In our tests such counts followed large changes of a gradient, but not always those of about 10%."]}, "run_times": {"this_property": ["r²SCAN+rVV10 single point with electric field gradients (18 atoms, 96 k-points, spin-polarised): 45 s on 16 vCPUs (Intel Xeon).", "r²SCAN+rVV10 single point (18 atoms, 96 k-points, spin-polarised): 54 s on 16 vCPUs (Intel Xeon).", "Together these used 26 vCPU-minutes."]}}